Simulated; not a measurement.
{"title": "Selective deposition: H₂ [hydrogen] on what Ru(acac)₂(CO)₂ [bis(acetylacetonato)dicarbonylruthenium] leaves on amorphous MoO₃ with 4.1 OH per nm² (a model of molybdenum's native oxide)", "notation": "A star marks what is bound to the surface. acac is acetylacetonato and CO is carbonyl. Where an atom is called the face's, it may be the fragment's.", "series": [{"series": "Selective deposition: H₂ [hydrogen] on what Ru(acac)₂(CO)₂ [bis(acetylacetonato)dicarbonylruthenium] leaves on each surface", "what_changes": "the surface"}, {"series": "Selective deposition: H₂ [hydrogen] on what each precursor leaves on amorphous MoO₃ with 4.1 OH per nm² (a model of molybdenum's native oxide)", "what_changes": "the precursor"}, {"series": "Selective deposition: each co-reactant on what Ru(acac)₂(CO)₂ [bis(acetylacetonato)dicarbonylruthenium] leaves on amorphous MoO₃ with 4.1 OH per nm² (a model of molybdenum's native oxide)", "what_changes": "the co-reactant"}], "method": {"slab": "The slab is a free film of fixed area, which a learned potential quenched from the melt, gave three split water molecules on top, and annealed. r²SCAN+rVV10 then relaxed it, and found no lower form in three anneals of 2 ps from 600 K. Its lower part is held, and its back is bare. It carries the product of the fastest first reaction that was found, O–H* + Ru(acac)₂(CO)₂ → O–Ru(acac)(CO)₂* + Hacac. For this record DFT relaxed all but the 43 held atoms of the slab's 123 (Mo₂₄RuC₇H₁₂O₇₉), in a periodic cell of 13.00 by 13.00 Å at 120° (1.46 nm²) that is 30 Å high.", "dft": "Plane-wave PAW DFT, with a cutoff of 540 eV (around which the plane waves fade out), the Γ point alone, Gaussian smearing of 0.01 eV and a dipole correction. Each gas is one molecule in a box, at the same cutoff. Structures were converged on r²SCAN+rVV10's own forces, to 0.03 eV/Å unless a doubt says otherwise, by our optimiser, in which a learned potential only chooses the next point. Each energy is then a single point with a search for lower electronic states, magnetic ones included. The values in HSE06-D3(BJ), optB88-vdW and rev-vdW-DF2 are such single points on r²SCAN+rVV10's structures, and not those methods' own minima or saddles. ωB97M-V was run only where r²SCAN+rVV10 gives the slab a gap of over 1.2 eV in all the states concerned.", "search_for_poses": "The bound state is the lowest unreacted one that the searches for reactions met, so only places near the reacting sites were tried.", "search_for_reactions": "The sorts of reaction were chosen by rule, from the molecule's groups and the face's sites. Each was searched with the potential PET-MAD (PET-MAD-S 1.6, learned from r²SCAN without spin), with D3(BJ) added, from many docked starts at a few sites of each kind, by climbing from half-made bonds and by driving them. A second search with a learned potential proposed further paths. DFT followed the likeliest paths of the likeliest sorts, going by their tops and by how firmly their products are held. A product is its own path's, and a lower one may lie at another site. A saddle has a negative curvature in DFT, and was followed down on both sides. No barrier was searched for between the gas, the bound state and a path's own start. A lower path, or another reaction altogether, may exist.", "warnings": "The optimiser's points go through the program's interface for dynamics, which can warn of a trajectory's energy whenever the search jumps to an unrelated structure. A real change of electronic state at a given structure shows against its single point, and is then listed as a doubt.", "states": "All of these are r²SCAN+rVV10's, unless a key names another method. An atom's number is its place in the cell, and a bonded neighbour is any atom within about 1.3 times the sum of the covalent radii, which at a saddle can be a mere contact. Energies count from the surface before the step, with any arriving gas far away. An imaginary wavenumber is from DFT's curvature along a direction that the optimiser's model gave, so its size is a lower limit. A slab's gap and edges are those of the whole thin slab at its k-points, surface states and underside included, so they aren't the material's own. Where a molecule has no bound empty level, its LUMO is a state of its box. The dipole is the whole cell's, and is positive where its positive end is on top. Lists of vibrations hold the other atoms still, and so can give a smaller imaginary one. Positions are those of the molecule and the atoms that hold it, with the vacuum along +z."}, "known_errors": ["This method's transition states missed our check against measurements: r²SCAN+rVV10 put 18 of 19, mostly of small molecules on silicon and metals, lower against the gas than experiments do, and was off by 0.38 eV on average (76% of their mean size, or 3.7 decades in a rate at 250 °C), and rev-vdW-DF2 by 0.30 eV (59%). A second check judged r²SCAN+rVV10's mean errors by pass marks that we fixed beforehand. Its measurements are mostly of small molecules, and its desorptions mostly of weakly bound ones, near 200 K. The 55 free-energy barriers to desorption from metals were 22% off, mostly too high, which passes, but is no better than guessing one value for all (rev-vdW-DF2 was 30% off, mostly too low, and misses). Without Au and Ag r²SCAN+rVV10's error is 32%, which would miss. The 31 on bare oxides and graphite were 18% off, which passes (rev-vdW-DF2 was 29% off, and misses). The 20 prefactors of desorption were 1.5 decades off, mostly too high, which only just passes, but is no better than guessing one value for all. The 16 free-energy barriers to a first reaction on metals were 26% off, mostly too low, which misses (rev-vdW-DF2 was 26% off, mostly too low, and misses). The 14 free-energy barriers to a layer's decomposition on metals were 51% off, mostly too high, which misses, and is no better than guessing one value for all (rev-vdW-DF2 was 50% off, and misses). The worst was four times too high, in a perfect layer that left its fragments no free site, and 3 more layers gave no value. The 10 chances that a precursor reacts at a collision were 4.2 decades off, too high in 8, which misses, and is no better than guessing one value for all (rev-vdW-DF2 was 4.0 decades off, too high in 8, and misses). About half of those references are our estimates from the dose that saturates a face, whereas the calculation is for its best site. The 12 chances that H₂ or CH₄ reacts at a collision with a metal were 1.6 decades off, too high in 12, which passes (rev-vdW-DF2 was 1.0 decades off, too high in 10, and passes). The 43 full layers' densities were 27% off, which misses. On metals the outcome was right for 42 of 43 molecules that react on heating, and 18 of 27 that leave whole, which misses. Another 5 of its slowest cases hadn't ended. No rate was checked for a precursor of Mo, Ru or Hf, on a native oxide, or for any precursor on a layer.", "In r²SCAN+rVV10, 39 bound states moved by 0.02 eV on average (1% of the binding), and by 0.2 eV at most. The tops of 34 fastest reactions moved by 0.11 eV (11% of the barrier): four were lower by 0.1 to 0.5 eV, and three were higher, the worst by 0.8 and 1.2 eV. Once a slower reaction's top fell by 0.5 eV, which made it the fastest. Both searches share their potentials and their rules for sites, so they can miss the same path.", "Outside the rates, energies are electronic ones, extrapolated to no smearing, with no zero-point, thermal or entropy terms and no spin–orbit coupling. They hold for this slab and coverage, and the slab's size wasn't varied for this case.", "The face is one ideal slab, without steps, defects or impurities other than any that its description names, and it carries one such molecule in each cell.", "These are calculated steps on ideal slabs, and no forecast of whether or where a film grows, even where the methods agree. A rule that we built on such steps called 22 of 50 published cases of selective deposition rightly (44%), where always saying “no selectivity” gets 25."], "binding": {"value": {"quantity": "adsorption energy, which is negative where it binds. With its sign turned it's the barrier to desorption, if none lies in the way of adsorption", "eV": {"r²SCAN+rVV10": -0.05, "HSE06-D3(BJ)": -0.06, "optB88-vdW": -0.06, "rev-vdW-DF2": -0.04}, "agreement": "The slab's 4 methods with dispersion agree on the sign, and span 0.02 eV, about a value near zero."}, "held_by": "no bond or hydrogen bond, going by distances", "shortest_distances_Å": {"its H to the face's O": 2.59}, "states": {"the surface alone": {"bonded_neighbours_Å": {"Ru105": "C122 1.85, C120 1.89, O108 2.02, O23 2.02, O112 2.04, O97 2.06", "O108": "C107 1.28, Ru105 2.02"}, "bader_charges_e": {"Ru105": 1.47, "O108": -1.13}, "gap_eV": {"r²SCAN+rVV10": 0.77, "HSE06-D3(BJ)": 1.35}, "band_edges_from_the_vacuum_eV": {"r²SCAN+rVV10": {"highest_filled": -6.12, "lowest_empty": -5.35}, "HSE06-D3(BJ)": {"highest_filled": -6.58, "lowest_empty": -5.23}}, "dipole_e_Å": 0.9}, "the free molecule": {"bonded_neighbours_Å": {"H124": "H125 0.74", "H125": "H124 0.74"}, "bader_charges_e": {"H124": 0.0, "H125": 0.0}, "homo_lumo_gap_eV": {"r²SCAN+rVV10": 10.91, "HSE06-D3(BJ)": 11.49}}, "the bound molecule": {"bonded_neighbours_Å": {"Ru105": "C122 1.85, C120 1.89, O108 2.02, O23 2.02, O112 2.04, O97 2.06", "O108": "C107 1.28, Ru105 2.02", "H124": "H125 0.74", "H125": "H124 0.74"}, "bader_charges_e": {"Ru105": 1.47, "O108": -1.14, "H124": -0.01, "H125": 0.01, "sum over the atoms from the gas": 0.0}, "gap_eV": {"r²SCAN+rVV10": 0.77, "HSE06-D3(BJ)": 1.35}, "dipole_e_Å": 0.88}}, "vibrations": {"method": "r²SCAN+rVV10, harmonic, with imaginary wavenumbers written as negative", "moving_atoms": "H2", "zero_point_energy_less_the_reactants_eV": 0.05, "wavenumbers_per_cm": [4396, 285, 213, 167, 98, 68]}, "positions_Å": "O23 9.64 3.05 17.61; O97 10.97 0.64 17.24; Ru105 10.21 1.60 18.90; C107 12.37 0.04 20.11; O108 11.10 0.12 19.94; O112 11.94 2.70 18.86; C120 8.60 0.63 18.80; C122 9.60 2.47 20.42; H124 8.57 -0.40 21.99; H125 9.21 -0.46 21.62"}, "notes_on_the_binding": ["HSE06-D3(BJ)'s values are less sure, since the program warned of the surface alone and the bound molecule (dispersion reference change)."], "reactions": [{"sort": "transfer of its hydrogen to the fragment's acac", "equation": "Ru(acac)(CO)₂* + H₂ → RuH(CO)₂* + Hacac", "reacting_bonds": {"where_the_path's_search_began": "at the grafted Ru, with the molecule's hydrogen going straight to the acac", "bonds_to_form": ["H125–O108", "Ru105–H124"], "bonds_to_break": ["H124–H125"], "bonds_free_to_break_or_stay": ["Ru105–O108", "Ru105–O112"]}, "outcome": "One saddle was found on the path.", "values": [{"quantity": "barrier, from the bound molecule to the highest saddle", "eV": {"r²SCAN+rVV10": 1.9, "HSE06-D3(BJ)": 1.87, "optB88-vdW": 1.88, "rev-vdW-DF2": 1.9}, "agreement": "The slab's 4 methods with dispersion span 0.03 eV, or 2% of r²SCAN+rVV10's value."}, {"quantity": "energy of the highest saddle, from the reactants apart", "eV": {"r²SCAN+rVV10": 1.85, "HSE06-D3(BJ)": 1.82, "optB88-vdW": 1.82, "rev-vdW-DF2": 1.85}, "agreement": "The slab's 4 methods with dispersion agree on the sign, and span 0.03 eV, or 2% of r²SCAN+rVV10's value."}, {"quantity": "reaction energy with all the products on the surface, from the reactants apart", "eV": {"r²SCAN+rVV10": -0.32, "HSE06-D3(BJ)": -0.42, "optB88-vdW": -0.18, "rev-vdW-DF2": -0.22}, "agreement": "The slab's 4 methods with dispersion agree on the sign, and span 0.24 eV, or 75% of r²SCAN+rVV10's value."}, {"quantity": "reaction energy with the by-product in the gas, from the reactants apart", "eV": {"r²SCAN+rVV10": 0.94, "HSE06-D3(BJ)": 0.67, "optB88-vdW": 1.12, "rev-vdW-DF2": 0.95}, "agreement": "The slab's 4 methods with dispersion agree on the sign, and span 0.45 eV, or 48% of r²SCAN+rVV10's value."}, {"quantity": "desorption energy of the by-product, which includes the surface's relaxation afterwards, with no barrier searched for", "eV": {"r²SCAN+rVV10": 1.26, "HSE06-D3(BJ)": 1.08, "optB88-vdW": 1.3, "rev-vdW-DF2": 1.18}, "agreement": "The slab's 4 methods with dispersion agree on the sign, and span 0.22 eV, or 17% of r²SCAN+rVV10's value."}], "notes": ["HSE06-D3(BJ)'s values are less sure, since the program warned of the surface before the step, the path's start, the saddle, the path's end and the surface after the step (dispersion reference change)."], "states": [{"state": "the path's start", "is": "a minimum", "energy_eV": -0.05, "lengths_Å": {"H125–O108": 2.59, "Ru105–H124": 4.03, "H124–H125": 0.74, "Ru105–O108": 2.02, "Ru105–O112": 2.04}, "bonded_neighbours_Å": {"Ru105": "C122 1.85, C120 1.89, O108 2.02, O23 2.02, O112 2.04, O97 2.06", "O108": "C107 1.28, Ru105 2.02", "O112": "C110 1.27, Ru105 2.04", "H124": "H125 0.74", "H125": "H124 0.74"}, "bader_charges_e": {"Ru105": 1.47, "O108": -1.14, "O112": -1.17, "H124": -0.01, "H125": 0.01, "sum over the atoms from the gas": 0.0}, "gap_eV": {"r²SCAN+rVV10": 0.77, "HSE06-D3(BJ)": 1.35}, "dipole_e_Å": 0.88}, {"state": "the saddle", "is": "a saddle", "energy_eV": 1.85, "lengths_Å": {"H125–O108": 1.74, "Ru105–H124": 2.11, "H124–H125": 0.77, "Ru105–O108": 2.67, "Ru105–O112": 2.08}, "angles_deg": {"H124–H125–O108": 158, "Ru105–O108–H125": 54, "H125–H124–Ru105": 84, "O108–Ru105–H124": 61, "O112–Ru105–H124": 119}, "imaginary_wavenumber_per_cm": 473, "bonded_neighbours_Å": {"Ru105": "C122 1.86, C120 1.88, O23 1.99, O97 2.07, O112 2.08", "O108": "C107 1.25", "O112": "C110 1.29, Ru105 2.08", "H124": "H125 0.77", "H125": "H124 0.77"}, "bader_charges_e": {"Ru105": 1.43, "O108": -1.21, "O112": -1.19, "H124": -0.09, "H125": 0.15}, "gap_eV": {"r²SCAN+rVV10": 0.18, "HSE06-D3(BJ)": 0.56}, "dipole_e_Å": 0.76}, {"state": "the path's end", "is": "a minimum", "energy_eV": -0.32, "lengths_Å": {"H125–O108": 1.0, "Ru105–H124": 1.57, "H124–H125": 2.94, "Ru105–O108": 4.2, "Ru105–O112": 2.13}, "bonded_neighbours_Å": {"Ru105": "H124 1.57, C122 1.84, C120 1.84, O97 2.06, O112 2.13, O23 2.23", "O108": "H125 1.00, C107 1.31", "O112": "C110 1.28, Ru105 2.13", "H124": "Ru105 1.57", "H125": "O108 1.00"}, "bader_charges_e": {"Ru105": 1.14, "O108": -1.19, "O112": -1.21, "H124": -0.12, "H125": 0.65}, "gap_eV": {"r²SCAN+rVV10": 1.16, "HSE06-D3(BJ)": 1.91}, "dipole_e_Å": 1.03}, {"state": "the surface after the step", "is": "a minimum", "lengths_Å": {"Ru105–H124": 1.54}, "bonded_neighbours_Å": {"Ru105": "H124 1.54, C122 1.84, C120 1.85, O97 2.10, O23 2.10", "H124": "Ru105 1.54"}, "bader_charges_e": {"Ru105": 1.03, "H124": -0.03}, "gap_eV": {"r²SCAN+rVV10": 1.34, "HSE06-D3(BJ)": 2.21}, "band_edges_from_the_vacuum_eV": {"r²SCAN+rVV10": {"highest_filled": -7.31, "lowest_empty": -5.96}, "HSE06-D3(BJ)": {"highest_filled": -7.96, "lowest_empty": -5.75}}, "dipole_e_Å": 0.39}, {"state": "the leaving gas", "is": "a molecule of C₅H₈O₂", "lengths_Å": {"H125–O108": 1.04}, "bonded_neighbours_Å": {"O108": "H125 1.04, C107 1.31", "O112": "C110 1.25", "H125": "O108 1.04"}, "bader_charges_e": {"O108": -1.2, "O112": -1.2, "H125": 0.65}, "homo_lumo_gap_eV": {"r²SCAN+rVV10": 4.02, "HSE06-D3(BJ)": 4.88}}], "vibrations_at_its_top": {"method": "r²SCAN+rVV10, harmonic, with imaginary wavenumbers written as negative", "moving_atoms": "C5H9O2Ru", "zero_point_energy_less_the_reactants_eV": 0.06, "wavenumbers_per_cm": [3877, 3221, 3140, 3129, 3101, 3091, 3034, 3023, 1604, 1538, 1482, 1472, 1464, 1458, 1425, 1376, 1360, 1266, 1215, 1043, 1035, 1030, 1023, 960, 948, 866, 803, 724, 660, 651, 555, 540, 431, 406, 396, 361, 346, 275, 264, 215, 210, 179, 176, 148, 133, 92, 72, 59, 42, 26, -470]}, "positions_Å": {"the saddle": "O23 9.73 2.97 17.43; O97 10.97 0.56 17.46; Ru105 9.91 1.63 18.88; C106 13.99 -0.73 20.23; C107 13.05 0.41 19.95; O108 11.83 0.20 20.07; C109 13.59 1.67 19.61; C110 12.83 2.79 19.32; C111 13.53 4.10 19.07; O112 11.55 2.87 19.22; H113 15.01 -0.54 19.90; H114 14.01 -0.93 21.31; H115 13.59 -1.63 19.75; H116 14.66 1.78 19.59; H117 14.57 4.07 19.38; H118 13.48 4.34 18.01; H119 13.01 4.90 19.60; C120 8.32 0.76 18.38; C122 8.98 2.65 20.12; H124 9.37 0.23 20.36; H125 10.12 0.02 20.33", "the surface after the step": "O23 9.83 2.88 16.74; O97 10.95 0.37 17.56; Ru105 9.02 1.18 17.67; C120 8.32 -0.33 18.47; C122 7.31 1.87 17.68; H124 9.14 1.78 19.09"}}], "rates": {"about": "Rates are by transition-state theory, from each named method's energies on r²SCAN+rVV10's structures, with a value for each temperature. The spread is the range of the methods' logarithms. rev-vdW-DF2 and optB88-vdW are close kin, so their agreement shows little. Gases are ideal, with their translation, rigid rotation, symmetry number and spin. Calculated vibrations are r²SCAN+rVV10's harmonic ones, of the whole molecule and of the surface's light atoms that it engages. A small imaginary one counts as real, and any under 50 cm⁻¹ is raised to that. Every site is taken to cover 0.2 nm², to match the calculated one, to ignore its neighbours and to trap each molecule that strikes it while it's empty. Desorption follows from that by detailed balance. “At once” marks a constant over kT/h, about 10¹³ s⁻¹, where this theory fails and no spread is given. A reaction's rate is how fast an unreacted site is converted for good, if that were its only reaction. A product can fall back until its by-product leaves, or until a further step uses it up, which is assumed to take a second. Only the time that a site spends unreacted is counted, so a rate can exceed that step's. The rate includes the wait for a molecule, so it can't exceed the collisions, and methods that all reach that limit may still differ on the barrier. Tunnelling, other conformers and a weakly bound molecule's free gliding are left out, so the spread isn't the whole error. These are single steps on an ideal face, and not rates of growth.", "celsius": [150, 250, 350, 450], "log10_collisions_with_a_site_per_second": [5.3, 5.2, 5.2, 5.1], "the_whole_molecule": {"vibrations": "calculated", "entropy_of_adsorption_J_per_mol_K_at_250_C_and_1_bar": -67, "desorption": {"log10_prefactor_per_second_at_250_C": 12.5, "log10_rate_constant_per_second": {"r²SCAN+rVV10": ["at once", 12.9, 12.9, 12.8], "rev-vdW-DF2": ["at once", 13.0, 12.9, 12.8], "optB88-vdW": [12.9, 12.8, 12.8, 12.7], "HSE06-D3(BJ)": [12.9, 12.8, 12.7, 12.7], "spread": [null, 0.2, 0.2, 0.1]}}, "log10_share_of_sites_taken_if_it_did_not_react": {"r²SCAN+rVV10": [-7.8, -7.7, -7.7, -7.6], "rev-vdW-DF2": [-7.8, -7.8, -7.7, -7.7], "optB88-vdW": [-7.6, -7.6, -7.6, -7.6], "HSE06-D3(BJ)": [-7.6, -7.6, -7.6, -7.5], "spread": [0.2, 0.2, 0.1, 0.2]}}, "reactions": [{"equation": "Ru(acac)(CO)₂* + H₂ → RuH(CO)₂* + Hacac", "vibrations": "calculated", "over_its_transition_state_from_the_bound_molecule": {"log10_prefactor_per_second_at_250_C": 11.8, "arrhenius_activation_energy_eV_at_250_C": {"r²SCAN+rVV10": 1.88, "rev-vdW-DF2": 1.88, "optB88-vdW": 1.86, "HSE06-D3(BJ)": 1.86}, "log10_rate_constant_per_second": {"r²SCAN+rVV10": [-10.6, -6.4, -3.5, -1.4], "rev-vdW-DF2": [-10.6, -6.3, -3.4, -1.3], "optB88-vdW": [-10.4, -6.2, -3.3, -1.2], "HSE06-D3(BJ)": [-10.4, -6.1, -3.3, -1.2], "spread": [0.2, 0.3, 0.2, 0.2]}}, "log10_reverse_rate_constant_per_second": {"r²SCAN+rVV10": [-10.3, -5.6, -2.4, -0.1], "rev-vdW-DF2": [-9.1, -4.7, -1.6, 0.6], "optB88-vdW": [-8.3, -4.0, -1.0, 1.1], "HSE06-D3(BJ)": [-11.0, -6.2, -2.9, -0.5], "spread": [2.7, 2.2, 1.9, 1.6]}, "desorption_of_its_by_product": {"log10_prefactor_per_second_at_250_C": 18.0, "arrhenius_activation_energy_eV_at_250_C": {"r²SCAN+rVV10": 1.12, "rev-vdW-DF2": 1.03, "optB88-vdW": 1.16, "HSE06-D3(BJ)": 0.94}, "log10_rate_constant_per_second": {"r²SCAN+rVV10": [4.6, 7.2, 8.9, 10.1], "rev-vdW-DF2": [5.6, 8.0, 9.6, 10.7], "optB88-vdW": [4.1, 6.8, 8.6, 9.8], "HSE06-D3(BJ)": [6.7, 8.9, 10.3, 11.4], "spread": [2.6, 2.1, 1.7, 1.6]}}, "log10_chance_that_a_colliding_molecule_reacts_before_it_leaves": {"r²SCAN+rVV10": [-23.7, -19.3, -16.3, -14.1], "rev-vdW-DF2": [-23.7, -19.3, -16.3, -14.1], "optB88-vdW": [-23.3, -19.0, -16.1, -13.9], "HSE06-D3(BJ)": [-23.3, -19.0, -16.0, -13.9], "spread": [0.4, 0.3, 0.3, 0.2]}, "log10_rate_per_site_per_second": {"r²SCAN+rVV10": [-18.4, -14.1, -11.1, -9.0], "rev-vdW-DF2": [-18.4, -14.1, -11.1, -9.0], "optB88-vdW": [-18.1, -13.8, -10.9, -8.8], "HSE06-D3(BJ)": [-18.0, -13.8, -10.9, -8.7], "spread": [0.4, 0.3, 0.2, 0.3]}}]}, "run_times": ["r²SCAN+rVV10 relaxation, with the learned potential PET-MAD choosing the steps, 6 runs (110 to 125 atoms): 194 to 657 s each on 16 vCPUs (AMD EPYC, Intel Xeon).", "r²SCAN+rVV10 single point, with a search for lower electronic states, 9 runs (110 to 125 atoms): 170 to 1,116 s each on 16 vCPUs (AMD EPYC, Intel Xeon).", "r²SCAN+rVV10 relaxation of a molecule in the DFT code, with the learned potential PET-MAD choosing the steps, 2 runs (2 to 15 atoms): 13 to 174 s each on 8 vCPUs (AMD EPYC, Intel Xeon).", "r²SCAN+rVV10 single point of a molecule in the DFT code, with a search for lower electronic states, 2 runs (2 to 15 atoms): 18 to 293 s each on 8 vCPUs (AMD EPYC, Intel Xeon).", "search for the step's paths with the learned potential PET-MAD and D3(BJ) (125 atoms): 1,857 s on 16 vCPUs (AMD EPYC).", "first guesses at the step's saddles with the learned potential PET-MAD and D3(BJ) (125 atoms): 447 s on 16 vCPUs (AMD EPYC).", "searches for saddles and their ends with a learned potential, and not DFT, 3 runs (125 atoms): 21 to 293 s each on one shared H100.", "turning groups about their bonds, with no energies: 3 s on 4 vCPUs (AMD EPYC).", "checks of the proposed structures with the learned potential PET-MAD and D3(BJ) (125 atoms): 644 s on 8 vCPUs (AMD EPYC).", "r²SCAN+rVV10 search for saddles and their ends in the DFT code, with the learned potential PET-MAD choosing the steps (125 atoms): 7,543 s on 32 vCPUs (Intel Xeon).", "anneals by molecular dynamics, and relaxations with a learned potential, and not DFT (110 atoms): 52 s on one shared H100.", "rev-vdW-DF2 single point of a molecule in the DFT code, with a search for lower electronic states, 2 runs (2 to 15 atoms): 10 to 41 s each on 8 vCPUs (AMD EPYC, Intel Xeon).", "optB88-vdW single point of a molecule in the DFT code, with a search for lower electronic states, 2 runs (2 to 15 atoms): 10 to 35 s each on 8 vCPUs (AMD EPYC, Intel Xeon).", "HSE06-D3(BJ) single point of a molecule in the DFT code, with a search for lower electronic states (2 atoms): 9 s on 8 vCPUs (AMD EPYC).", "HSE06-D3(BJ) single point of a molecule in the DFT code, with a search for lower electronic states (15 atoms): 107 s on 16 vCPUs (Intel Xeon).", "rev-vdW-DF2 single point, with a search for lower electronic states (123 atoms): 91 s on 16 vCPUs (AMD EPYC).", "optB88-vdW single point, with a search for lower electronic states (123 atoms): 108 s on 16 vCPUs (AMD EPYC).", "HSE06-D3(BJ) single point, with a search for lower electronic states (123 atoms): 1,545 s on 16 vCPUs (Intel Xeon).", "rev-vdW-DF2 single points on 4 structures in the DFT code, with a search for lower electronic states (125 atoms): 955 s on 16 vCPUs (Intel Xeon).", "optB88-vdW single points on 4 structures in the DFT code, with a search for lower electronic states (125 atoms): 348 s on 16 vCPUs (AMD EPYC).", "HSE06-D3(BJ) single points on 4 structures in the DFT code, with a search for lower electronic states (125 atoms): 2,209 s on 16 vCPUs (AMD EPYC).", "r²SCAN+rVV10 force constants by finite differences in the DFT code, 9 runs (110 to 125 atoms): 133 to 4,646 s each on 16 vCPUs (AMD EPYC, Intel Xeon).", "r²SCAN+rVV10 force constants by finite differences in the DFT code, 2 runs (2 to 15 atoms): 25 to 1,597 s each on 8 vCPUs (AMD EPYC, Intel Xeon)."]}